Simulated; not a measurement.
{"formula": "RbNa2ScI6", "space_group": "R3", "property": "orbital make-up of the electronic states", "method": {"name": "r²SCAN+rVV10, with Löwdin's projections of the states", "program": "our DFT code", "known_error": "In our tests on 61 crystals, our DFT code and VASP agreed within 0.05 eV on a centre and 1 point on a share nine times in ten, but another choice of orbitals often changes a share by 10 to 60% of itself, and typically moves a centre by 0.1 eV, or by 0.3 for an early metal's d and 0.7 for a metal's p."}, "notes": ["Our DFT code projects the states on free atoms' orbitals, made orthogonal by Löwdin's method, and our own script averages over energy, so counts and shares are approximate.", "A shell's centre is the mean energy of the middle 80% of its filled states, over all its element's atoms, and its marks are the means around their 10% and 90% points. Its count includes its share of the bonds, so a formally empty shell has one too.", "Energies are from the valence-band top, and states are counted down to −17 eV. A shell may have gaps between its marks, so its centre is a mean and needn't be a level. Weight in a distant band can pull a mark far out, and the centre too.", "The shares of the highest filled and the lowest empty state are means over any states that are degenerate with them. Those within 0.3 eV can differ, since a flatter band nearby can outweigh that state.", "The rest of the states lies in shells that aren't named, such as most elements' outer s, or in no orbital, as between the atoms. Most metals' empty p shells aren't projected on, so their neighbours' counts and shares take in part of that weight.", "The d shell of Sc is wide enough to take in part of the neighbours' states, so its weight in the filled states can be too high.", "These states are calculated without spin–orbit coupling, which would split I 5p and Rb 4p.", "The remaining notes are on the crystal's structure and ground state.", "The gap of a halide in r²SCAN+rVV10 is typically 25 to 35% too narrow, by our tests.", "With spin–orbit coupling a gap in r²SCAN+rVV10 is usually too narrow, so it needn't be nearer the real one than the gap without."], "values": {"filled_shells": {"Rb 4p": {"electrons_per_atom": 6.0, "centre_eV": -9.73, "lower_mark_eV": -9.9, "upper_mark_eV": -9.7}, "Sc 3d": {"electrons_per_atom": 1.6, "centre_eV": null, "lower_mark_eV": null, "upper_mark_eV": -0.9}, "I 5p": {"electrons_per_atom": 5.5, "centre_eV": -1.1, "lower_mark_eV": -2.2, "upper_mark_eV": -0.1}}, "shares_within_0.3_eV_of_the_valence_band_top_percent": {"I 5p": 98, "Sc 3d": 1, "the rest": 1}, "shares_within_0.3_eV_of_the_conduction_band_bottom_percent": {"Sc 3d": 88, "I 5p": 8, "the rest": 4}, "shares_of_the_highest_filled_state_percent": {"I 5p": 99, "the rest": 1}, "shares_of_the_lowest_empty_state_percent": {"Sc 3d": 89, "I 5p": 6, "the rest": 5}}, "structure": {"cell": {"a": 7.933, "c": 21.913}, "sites": [["Rb", "3a", 0, 0, 0], ["Na", "3a", 0, 0, 0.1848], ["Na", "3a", 0, 0, 0.7031], ["Sc", "3a", 0, 0, 0.5173], ["I", "9b", 0.0043, 0.3073, 0.4434], ["I", "9b", 0.0736, 0.7194, 0.2648]], "relaxed_in": "r²SCAN+rVV10", "starting_structure": "a calculated one from the Alexandria database"}, "ground_state": {"method": "r²SCAN+rVV10", "program": "our DFT code", "energy_above_hull_meV_per_atom": 51, "magnetic_order": "none"}, "notes_on_the_results": {"notes": ["Part of Sc 3d lies far down, among the s bands, which pull its lower mark down to −6.2 eV, and can pull its centre too, which comes out at −1.59 eV, so neither is given as a value.", "The highest energy at which Rb 4p holds most of the states is −9.70 eV, and the next band begins 6.80 eV above that."]}, "run_times": {"this_property": ["Our DFT code, r²SCAN+rVV10 single point with density of states (10 atoms, 4×4×4 k-mesh, 9×9×9 k-mesh for the density of states): 91 s on 16 vCPUs (Intel Xeon)."]}}